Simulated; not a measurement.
{"formula": "BiFeO3", "space_group": "Pnma", "property": "surface energy and band edges", "of": {"face": "(1 0 0)", "termination": "2 O, with Bi at 0.85 Å beneath it as cut"}, "method": {"name": "r²SCAN+U (U = 2.5 eV on Fe) on a slab, with HSE06 for the band edges that are marked so", "program": "dft", "known_error": "Magnets with a gap are untested, and on ten faces of other crystals ionisation energies were on average 0.8 eV too low in r²SCAN and 0.4 eV off in HSE06, and up to 1.7 and 1.1 too low. No slab in those tests had a U."}, "notes": ["The slab was started in the crystal's magnetic order, and no other was tried at the face.", "The band edges are the crystal's own, and leave out the face's states in the gap.", "The moments are sizes, for each element's outermost atoms, however deep those lie. Each is within a sphere whose radius is about 0.4 of its atom's shortest bond, so a change in that bond at the face changes the value by that alone.", "The cut breaks 14.1 Bi–O (2.46 to 2.68 Å) and 9.4 Fe–O (2.04 Å) bonds per nm², for the two new faces together.", "With a U, the d or f electrons at a face may have several states, and no other was sought.", "The slab is bare and stoichiometric. A learned potential (PET-OMat) chose its cut and starting positions, from which r²SCAN+U relaxed it, with its middle held. A reconstruction may have been missed.", "The remaining notes are on the crystal's structure and ground state.", "A real form can lie above another if it is made at high pressure or temperature. DFT can also misrank two forms, as r²SCAN puts rutile above anatase, and hcp Co above bcc.", "In our tests on oxides, the gap in r²SCAN with a U missed measured ones by 0.5 eV on average, and was about as often too wide as too narrow.", "With spin–orbit coupling a gap in r²SCAN+U is usually too narrow, so it needn't be nearer the real one than the gap without.", "r²SCAN+U can choose the wrong magnetic order, or give one to a crystal that really has none."], "values": {"surface_energy_J_per_m2": 0.85, "ionisation_energy_eV": 5.96, "electron_affinity_eV": 3.76, "ionisation_energy_hse06_eV": 6.39, "electron_affinity_hse06_eV": 3.46, "gap_at_face_eV": 1.99, "filled_surface_states_above_valence_top_eV": 0.22, "tensile_surface_stress_averaged_over_directions_N_per_m": 1.9, "outer_atoms_move_out_from_slab_middle_A": {"O": -0.2}, "moment_within_spheres_of_topmost_atoms_μB": {"Fe": 3.78}, "their_moment_within_spheres_in_the_crystal_μB": {"Fe": 3.95}}, "structure": {"cell": {"a": 5.664, "b": 7.81, "c": 5.436}, "sites": [["Bi", "4c", 0.0484, 0.25, 0.4916], ["Fe", "4a", 0, 0, 0], ["O", "4c", 0.4719, 0.25, 0.5961], ["O", "8d", 0.1989, 0.5461, 0.6945]], "relaxed_in": "r²SCAN+U (U = 2.5 eV on Fe)", "starting_structure": "a calculated one from the Materials Project", "slab": {"atoms": 60, "thickness_A": 17.0, "surface_cell": {"a": 5.44, "b": 7.81, "gamma": 90.0}}}, "ground_state": {"method": "r²SCAN+U", "program": "dft", "energy_above_hull_meV_per_atom": 23, "magnetic_order": "antiferromagnetic"}, "notes_on_the_results": {"notes": ["The values leave out spin–orbit coupling, which takes the crystal's gap from 2.21 to 2.06 eV, and can move both band edges.", "The remaining notes are on the crystal's structure and ground state.", "Another structure of this formula, a measured one (COD 2102909) in space group R3c, lies 19 meV per atom below the crystal."]}, "run_times": {"this_property": ["The learned potential PET-OMat, first guess at the structure, which DFT may not use (20 atoms): 10 s on 4 vCPUs (AMD EPYC).", "The learned potential PET-OMat, screening and relaxations of candidate slabs, 3 runs (at most 96 atoms): from 95 s (1 face) to 4.3 min (12 faces) on 16 vCPUs, summing to 7.5 min.", "r²SCAN+U relaxation in a fixed cell, 6 runs (spin-polarised, cell with vacuum): from 43 s (40 atoms, 9 k-points, 8 steps) to 2.7 min (100 atoms, 6 k-points, 7 steps) on 16 vCPUs (AMD EPYC), summing to 8.2 min.", "r²SCAN+U single point, 15 runs (spin-polarised): from 10 s (20 atoms, 60 k-points) to 14 min (60 atoms, 100 k-points, cell with vacuum) on 16 vCPUs (AMD EPYC), summing to 27 min.", "r²SCAN+U single point with band energies, 3 runs (spin-polarised, cell with vacuum): from 2.4 min (60 atoms, 16 k-points, bands at 28 k-points) to 6.4 min (100 atoms, 12 k-points, bands at 22 k-points) on 16 vCPUs (AMD EPYC), summing to 11 min.", "r²SCAN+U single point with band energies (20 atoms, 36 k-points, bands at 1 k-point, spin-polarised): 23 s on 4 vCPUs (AMD EPYC).", "HSE06 single point with band energies (20 atoms, 36 k-points, bands at 7 k-points, spin-polarised): 53 s on 16 vCPUs (AMD EPYC).", "HSE06 single point, 3 runs (spin-polarised, cell with vacuum): from 2.5 min (40 atoms, 9 k-points) to 4.5 min (60 atoms, 6 k-points) on 16 vCPUs (AMD EPYC), summing to 9.6 min.", "Together these used 17 vCPU-hours.", "These runs were for 4 cuts of its faces together."]}}